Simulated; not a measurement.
{"formula": "Hf2CuZn", "space_group": "Fm-3m", "property": "orbital make-up of the electronic states", "method": {"name": "r²SCAN, with Löwdin's projections of the states", "program": "our DFT code", "known_error": "In our tests on 61 crystals, our DFT code and VASP agreed within 0.05 eV on a centre and 1 point on a share nine times in ten, but another choice of orbitals often changes a share by 10 to 60% of itself, and typically moves a centre by 0.1 eV, or by 0.3 for an early metal's d and 0.7 for a metal's p."}, "notes": ["Our DFT code projects the states on free atoms' orbitals, made orthogonal by Löwdin's method, and our own script averages over energy, so counts and shares are approximate.", "A shell's centre is the mean energy of the middle 80% of its filled states, over all its element's atoms, and its marks are the means around their 10% and 90% points. Its count includes its share of the bonds, so a formally empty shell has one too.", "In our tests against measurement (in arXiv:1505.05245 and arXiv:2007.11150), r²SCAN put the d states of Zn and Cd 1.6 to 3.2 eV too high.", "Energies are from the Fermi level, and states are counted down to −12 eV, or −17 for Hf 5d and Zn 3d. A shell may have gaps between its marks, so its centre is a mean and needn't be a level. Weight in a distant band can pull a mark far out, and the centre too.", "Densities of states are of both spins, and are converged to about 5%, except beside narrow peaks and in dips. Those at the Fermi level are averaged over about 0.1 eV, so beside a steep edge they take in its tail.", "The rest of the states lies in shells that aren't named, such as most elements' outer s, or in no orbital, as between the atoms. Most metals' empty p shells aren't projected on, so their neighbours' counts and shares take in part of that weight.", "These states are calculated without spin–orbit coupling, which would split Hf 5d."], "caution": "The crystal's structure or ground state is in some doubt; see the notes after the results.", "values": {"filled_shells": {"Hf 5d": {"electrons_per_atom": 3.4, "centre_eV": -2.15, "lower_mark_eV": -5.2, "upper_mark_eV": -0.4}, "Cu 3d": {"electrons_per_atom": 9.6, "centre_eV": -3.43, "lower_mark_eV": -3.9, "upper_mark_eV": -2.5}, "Zn 3d": {"electrons_per_atom": 9.9, "centre_eV": -7.48, "lower_mark_eV": -7.6, "upper_mark_eV": -7.4}}, "states_at_the_fermi_level_per_eV_per_atom": 0.78, "mean_states_per_eV_per_atom_in_ranges_from_the_fermi_level": {"−1.5 to 0 eV": 0.69, "−0.3 to 0 eV": 0.55, "0 to 0.3 eV": 0.79, "0 to 1.5 eV": 0.64}, "shares_at_the_fermi_level_percent": {"Hf 5d": 77, "Cu 3d": 8, "Zn 3d": 1, "the rest": 14}, "states_at_the_fermi_level_per_eV_per_atom_of_its_element": {"Hf 5d": 1.2, "Cu 3d": 0.26, "Zn 3d": 0.027}}, "structure": {"cell": {"a": 6.516}, "sites": [["Hf", "8c", 0.25, 0.25, 0.25], ["Cu", "4a", 0, 0, 0], ["Zn", "4b", 0.5, 0.5, 0.5]], "relaxed_in": "r²SCAN", "starting_structure": "a calculated one from the Alexandria database"}, "ground_state": {"method": "r²SCAN", "program": "our DFT code", "energy_above_hull_meV_per_atom": 75, "magnetic_order": "ferromagnetic"}, "notes_on_the_results": {"notes": ["Within 1.5 eV of the Fermi level the density of states, per eV and atom and averaged over about 0.1 eV, is highest (1.09) at −0.65 eV. It stays above half of that from −0.93 to −0.18 eV. Within 1.5 eV of the Fermi level it is lowest (0.42) at +0.50 eV.", "The remaining notes are on the crystal's structure and ground state.", "DFT often gives a metal weak moments that the real one lacks, so this one's may not be real."]}, "run_times": {"this_property": ["Our DFT code, r²SCAN single point with density of states (4 atoms, 10×10×10 k-mesh, 18×18×18 k-mesh for the density of states, spin-polarised): 47 s on 4 vCPUs (AMD EPYC)."]}}